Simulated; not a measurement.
{"formula": "TeO2", "space_group": "C2/c", "property": "Seebeck coefficient against doping and temperature", "of": {"carriers": "electrons"}, "method": {"name": "Boltzmann equation at a constant relaxation time, on r²SCAN's bands with spin–orbit coupling and without rVV10", "program": "The DFT code and BoltzTraP2 26.3.1"}, "notes": ["BoltzTraP2 interpolated the bands from 471 k-points that symmetry leaves distinct, and misses further points near the edges by about 1 meV.", "Each mass is that of one parabolic band with as many electrons and the same conductivity or Seebeck coefficient.", "The values without an axis are for grains of all orientations side by side. In so low a symmetry the axes are the conductivity's principal ones, which are found anew at each doping and temperature.", "While one sign of carrier conducts, the coefficient depends on how the relaxation time changes with energy, and not on its length. The second set of values has scattering in proportion to the density of states, which in doped crystals missed measurements by more, nearly always falling short, and sometimes had the wrong sign.", "Doping only moves the Fermi level in the static crystal's bands, which is crude at 10²¹ per cm³. Phonon drag and polarons are left out, and whether the crystal can be so doped or so heated isn't calculated.", "The remaining notes are on the crystal's structure and ground state.", "The gap in r²SCAN+rVV10 is typically 20 to 30% too narrow, by our tests."], "caution": "Some of these results are doubtful; see the notes after them.", "values": {"net_doping_per_cm3": [1e+18, 1e+19, 1e+20, 1e+21], "seebeck_coefficient_microvolt_per_K": {"300 K": [-490, -295, -124, -49], "600 K": [-594, -397, -211, -92], "900 K": [-665, -468, -277, -129]}, "seebeck_coefficient_with_scattering_by_density_of_states_microvolt_per_K": {"300 K": [-433, -240, -79, -17], "600 K": [-523, -326, -140, -32], "900 K": [-580, -383, -192, -57]}, "seebeck_coefficient_by_axis_microvolt_per_K": {"best conducting": {"300 K": [-488, -293, -122, -51], "600 K": [-593, -397, -213, -94], "900 K": [-668, -471, -281, -130]}, "second": {"300 K": [-489, -294, -121, -38], "600 K": [-583, -386, -197, -76], "900 K": [-645, -448, -256, -112]}, "third": {"300 K": [-500, -305, -135, -59], "600 K": [-615, -418, -233, -108], "900 K": [-692, -495, -304, -148]}}, "conductivity_over_relaxation_time_1e18_per_ohm_m_s": {"300 K": [0.052, 0.51, 4.9, 34], "600 K": [0.046, 0.46, 4.4, 34], "900 K": [0.041, 0.41, 3.9, 33]}, "conductivity_over_relaxation_time_by_axis_1e18_per_ohm_m_s": {"best conducting": {"300 K": [0.073, 0.72, 6.8, 50], "600 K": [0.064, 0.64, 6.1, 49], "900 K": [0.057, 0.56, 5.5, 47]}, "second": {"300 K": [0.058, 0.58, 5.5, 29], "600 K": [0.05, 0.5, 4.7, 29], "900 K": [0.041, 0.41, 3.9, 27]}, "third": {"300 K": [0.024, 0.24, 2.5, 23], "600 K": [0.024, 0.24, 2.4, 23], "900 K": [0.024, 0.24, 2.4, 23]}}, "fermi_level_above_the_conduction_band_bottom_eV": {"300 K": [-0.08, -0.02, 0.07, 0.27], "600 K": [-0.23, -0.1, 0.03, 0.25], "900 K": [-0.4, -0.22, -0.03, 0.23]}, "conductivity_mass_in_electron_masses": {"300 K": [0.54, 0.55, 0.57, 0.83], "600 K": [0.61, 0.61, 0.64, 0.84], "900 K": [0.69, 0.7, 0.72, 0.87]}, "seebeck_mass_in_electron_masses": {"300 K": [0.98, 0.98, 1.0, 1.7], "600 K": [1.1, 1.1, 1.1, 1.6], "900 K": [1.3, 1.3, 1.3, 1.7]}, "highest_power_factor_over_relaxation_time_1e10_W_per_m_K2_s": {"300 K": 8.2, "600 K": 29, "900 K": 54}, "doping_at_that_power_factor_per_cm3": {"300 K": 1e+21, "600 K": 1e+21, "900 K": 1e+21}, "seebeck_coefficient_at_that_power_factor_microvolt_per_K": {"300 K": -49, "600 K": -92, "900 K": -129}, "with_a_coefficient_of_at_least_100_microvolt_per_K": {"highest_power_factor_over_relaxation_time_1e10_W_per_m_K2_s": {"300 K": 7.6, "600 K": 28}, "doping_at_that_power_factor_per_cm3": {"300 K": 9e+19, "600 K": 8e+20}, "seebeck_coefficient_at_that_power_factor_microvolt_per_K": {"300 K": -131, "600 K": -100}}, "gap_of_these_bands_eV": 2.99}, "structure": {"cell": {"a": 7.236, "b": 4.925, "c": 5.256, "beta": 101}, "sites": [["Te", "4e", 0, 0.1785, 0.25], ["O", "8f", 0.1559, 0.0791, 0.6155]], "relaxed_in": "r²SCAN+rVV10", "starting_structure": "a calculated one from the Alexandria database"}, "ground_state": {"method": "r²SCAN+rVV10", "program": "dft", "energy_above_hull_meV_per_atom": 11, "magnetic_order": "none"}, "notes_on_the_results": {"notes": ["The bands have a gap of 2.99 eV, against a gap of 3.05 eV without spin–orbit coupling.", "Within 0.3 eV of their bottom, the conduction bands have minima at a point near k = (0.63, 0, 0.1) (2 valleys) and at a point near k = (0.75, 0, 0.1) (2 valleys, 0.26 eV higher). Here k is in the reciprocal axes of the conventional cell. Valleys with a barrier of under 15 meV between them count as one.", "The highest power factor is sought among the dopings of 10¹⁷ to 10²¹ per cm³ that give the coefficient the carriers' own sign, and leave the Fermi level within 0.5 eV of the gap. At 300, 600 and 900 K it is still rising at one of those limits. At 300 and 600 K its coefficient is under 100 μV/K in size, so the carriers' own conduction of heat would leave a poor thermoelectric.", "The remaining notes are on the crystal's structure and ground state.", "The crystal lies 11 meV per atom above another structure of this formula, a measured one (COD 1530871) in space group P4_32_12, whose strongest bonds, judged by their lengths, form a three-dimensional network."], "on_the_method": {"known_error": "In our only tests with gaps over 1 eV in r²SCAN, on three oxides and TiCoSb, whose gaps reach 2.2 eV, it fell short of all 14 measured coefficients, typically by a third."}}, "run_times": {"this_property": ["r²SCAN single point, 2 runs (6 atoms): 4 s (128 k-points) and 5 s (400 k-points) on 4 vCPUs (AMD EPYC).", "r²SCAN single point with band energies, 3 runs (6 atoms, 128 k-points): from 5 s (bands at 58 k-points) to 10 s (bands at 180 k-points) on 4 vCPUs (AMD EPYC), summing to 20 s.", "r²SCAN+SOC single point with band energies, 3 runs (6 atoms, 128 k-points): from 6 s (bands at 116 k-points) to 11 s (bands at 139 k-points) on 16 vCPUs (AMD EPYC), summing to 27 s.", "BoltzTraP2, band interpolation and Boltzmann transport (6 atoms, 4 bands, 471 irreducible k-points): 5 s on 4 vCPUs (AMD EPYC).", "BoltzTraP2, band interpolation and search for valleys (6 atoms, 4 bands, 471 irreducible k-points): 4 s on 4 vCPUs (AMD EPYC).", "Together these used 9.7 vCPU-minutes."]}}